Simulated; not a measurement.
{"formula": "Cs3Cu2MnCl9", "space_group": "P-3m1", "property": "band gap", "method": {"name": "HSE06, without phonons or spin–orbit coupling", "program": "The DFT code, with its own PAW data", "known_error": "In our tests on 44 magnetic insulators of 3d metals, HSE06 missed the measured gap, mostly an edge of absorption, by 0.7 eV on average, and was usually too wide."}, "notes": ["HSE06 can hold up moments and open a false gap in a compound that is really a metal, as many with one d electron or a mixed valence are.", "The remaining notes are on the crystal's structure and ground state.", "r²SCAN binds monovalent Cu in halides too weakly against divalent Cu and the metal, by 0.3 to 0.5 eV for each Cu atom in our tests against measurement. So it makes the real CuCl, CuBr and CuI unstable, and halides with less Cu too stable.", "r²SCAN+U+rVV10 can choose the wrong magnetic order, or give one to a crystal that really has none."], "caution": "The crystal's structure or ground state is in some doubt; see the notes after the results.", "structure": {"cell": {"a": 7.006, "c": 8.576}, "sites": [["Cs", "1a", 0, 0, 0], ["Cs", "2d", "1/3", "2/3", 0.3316], ["Cu", "2d", "1/3", "2/3", 0.8401], ["Mn", "1b", 0, 0, 0.5], ["Cl", "3e", 0.5, 0, 0], ["Cl", "6i", 0.1684, 0.8316, 0.6687]], "relaxed_in": "r²SCAN+U+rVV10 (U = 1.7 eV on Mn)", "starting_structure": "a calculated one from the Alexandria database"}, "values": {"band_gap_eV": 0.66, "gap_type": null, "least_direct_gap_eV": null, "sizes_of_the_largest_moments_within_atomic_spheres_μB": {"Mn": 4.51, "Cu": 0.66}}, "ground_state": {"method": "r²SCAN+U+rVV10", "program": "dft", "energy_above_hull_meV_per_atom": 25, "band_gap_eV": 0.0, "magnetic_order": "ferrimagnetic"}, "notes_on_the_results": {"notes": ["By itself the majority spin has a gap of 0.66 eV, and the minority spin one of 4.78.", "The band edges were sought over the whole zone, but the least direct gap wasn't.", "HSE06's state is the lowest that the DFT code found in a search among other orbitals, spin states and valences, in the ground state's cell and magnetic order.", "It lies 20 meV per atom below the state that HSE06 reaches without a search, which has no gap.", "Its electrons have less symmetry than the structure, which wasn't relaxed in that state.", "A distortion would probably widen the gap.", "The search can miss a lower state, and doesn't try orders of the charges or orbitals that need a larger cell.", "The gap is from a k-mesh of 64 points, and changes by under 1% on one of 216.", "The structure was relaxed as a metal's, since r²SCAN+U+rVV10 leaves it no gap.", "The remaining notes are on the crystal's structure and ground state.", "The crystal's relaxation moved far from the starting structure.", "The ground state's Fermi level lies about 1.0 eV below a gap of about 2.1 eV, with 2 holes between them for every 15 atoms.", "The crystal comes out as a metal with its U, which suits insulators: a U favours moments, and an order of charges or orbitals that would open a gap can be missed."]}, "run_times": {"this_property": ["HSE06 single point (15 atoms, 4×4×4 k-mesh, spin-polarised): 64 s on 16 vCPUs (Intel Xeon).", "HSE06 search for a lower state of the electrons (15 atoms, 4×4×4 k-mesh, spin-polarised): 11 min on 16 vCPUs (Intel Xeon).", "HSE06 single point with a search for the band edges (15 atoms, 4×4×4 k-mesh, spin-polarised): 2.4 min on 16 vCPUs (Intel Xeon).", "HSE06 single point with a search for the band edges, on a denser k-mesh (15 atoms, 6×6×6 k-mesh, spin-polarised): 7.5 min on 16 vCPUs (Intel Xeon).", "Together these used 5.9 vCPU-hours."]}}